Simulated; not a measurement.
{"formula": "(C2H10N2)Br2", "space_group": "C2/m", "property": "Bader charges", "method": {"name": "r²SCAN+rVV10, with Bader's analysis of the density", "program": "our DFT code", "known_error": "In our tests on over 100 crystals, our DFT code's and VASP's mean charges of an element differed by 0.01 e in the median, and by about 0.3 e at most, in perchlorates, where our DFT code's match a calculation with all the electrons."}, "notes": ["Sites are numbered by element in the order of the structure's list, and are given only where an element's atoms differ by 0.05 e or more.", "A Bader charge is not an oxidation state: in a salt it's usually smaller, and in an alloy it also counts how the atoms share the space.", "Our own script averages the atoms' charges, and gives any maximum of the density on a bond between two like atoms of a non-metal or metalloid to those atoms.", "The remaining notes are on the crystal's structure and ground state.", "In a crystal of molecules, the gap in r²SCAN+rVV10 was typically 35 to 45% narrower than by G₀W₀ in our tests."], "structure": {"cell": {"a": 15.102, "b": 4.742, "c": 4.768, "beta": 101.08}, "sites": [["C", "4i", 0.0283, 0, 0.1498], ["H", "4i", 0.1654, 0, 0.3338], ["H", "8j", 0.0154, 0.1875, 0.2683], ["H", "8j", 0.1421, 0.1753, 0.0248], ["N", "4i", 0.1254, 0, 0.1342], ["Br", "4i", 0.3485, 0, 0.328]], "relaxed_in": "r²SCAN+rVV10", "starting_structure": "a measured one from the Crystallography Open Database"}, "values": {"mean_charges_e": {"C": 0.29, "H": 0.32, "N": -1.13, "Br": -0.75}, "charges_of_unlike_sites_e": {"H1": 0.48, "H2": 0.08, "H3": 0.48}, "mean_basin_volumes_Å3": {"C": 8.1, "H": 4.1, "N": 12.4, "Br": 42.4}}, "ground_state": {"method": "r²SCAN+rVV10", "program": "our DFT code", "energy_above_hull_meV_per_atom": 79, "magnetic_order": "none"}, "run_times": {"this_property": ["Our DFT code, r²SCAN+rVV10 single point with Bader charges (16 atoms, 243 k-points): 9 s on 16 vCPUs (AMD EPYC)."]}}